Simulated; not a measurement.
{"formula": "W2Ir3Ga", "space_group": "P4/mmm", "property": "optical response and colour of a metal", "method": {"name": "r²SCAN", "program": "dft", "known_error": "In our tests on 21 metals, its reflectance near 633 nm missed the measured one by 4 percentage points in the median, but by 19 to 28 in copper, TiN and AuAl₂, and in an earlier test by 38 in VN."}, "notes": ["The spectrum is that of independent particles, without local fields or spin–orbit coupling. The free electrons' damping isn't calculated, but taken as 0.1 eV. The transitions between bands are smeared by 0.1 eV, and their lifetimes, which would smooth peaks and dips, are left out.", "A reflectance is a flat surface's at normal incidence, and the colour is that of its mirror reflection in daylight. They and ε are means over polarisations. The film is free-standing and has that mean ε, and the sunlight is AM1.5G. The sphere is far smaller than the wavelength, and a value for a range is a mean over photon energy.", "The lowest plasmon is taken as the first energy at which ε₁ rises through zero with an ε₂ under 2, or under 5 if that zero is sharp."], "values": {"unscreened_plasma_energy_of_free_electrons_eV": 5.99, "least_unscreened_plasma_energy_over_polarisations_eV": 4.97, "polarisation_of_plasmon_and_onset": "across c", "lowest_plasmon_eV": null, "interband_onset_eV": null, "reflectance_percent": {"450 nm": 58, "550 nm": 57, "633 nm": 57, "650 nm": 56}, "permittivity_at_633_nm": {"ε1": 7.7, "ε2": 30}, "interband_ε2": {"0.5 eV": 40, "0.75 eV": 36, "1 eV": 26, "1.25 eV": 27, "1.5 eV": 30, "2 eV": 30, "3 eV": 22, "5 eV": 14}, "colour_CIELAB": {"L*": 80, "a*": 0, "b*": 0, "C*": 0}, "sunlight_absorbed_by_an_opaque_piece_percent": 40, "daylight_through_a_10_nm_film_percent": 15, "width_of_hyperbolic_range_eV": 0.0, "absorption_of_a_small_sphere_in_water_um2_per_um3": {"400 to 700 nm": 9.5, "700 to 1350 nm": 4.5}, "mean_interband_ε2_from_800_to_2500_nm": 31}, "structure": {"cell": {"a": 2.801, "c": 11.108}, "sites": [["W", "2g", 0, 0, 0.1739], ["Ir", "1c", 0.5, 0.5, 0], ["Ir", "2h", 0.5, 0.5, 0.3431], ["Ga", "1b", 0, 0, 0.5]], "relaxed_in": "r²SCAN", "starting_structure": "a calculated one from the Alexandria database"}, "ground_state": {"method": "r²SCAN", "program": "dft", "energy_above_hull_meV_per_atom": 12, "magnetic_order": "none"}, "notes_on_the_results": {"notes": ["The free electrons' plasma energy is 5.99 eV (6.4 across c and 5.0 along c). The plasmon is given for light polarised across c, where the crystal conducts best. That polarisation's ε₁ first rises through zero at 1.09 eV, but with an ε₂ of 26 that is too damped to count as a plasmon. That polarisation has no plasmon up to 24 eV.", "For light polarised across c, the ε₂ of the transitions between bands is already over 1 at 0.3 eV, the lowest energy that is looked at, so no onset is given.", "At 633 nm, depending on the polarisation, it reflects 59% across c and 53% along c, a contrast of 5 points by the unrounded values.", "The absorption of a small sphere of it in water has no strong, clear peak between 0.5 and 5 eV, but rises to 38 μm² per μm³ by 5 eV. The sphere's plasmon needs ε₁ near −3.5 and a small ε₂.", "From 3.58 eV to 4.41 eV, ε₁ is negative for one polarisation and positive for another, and that is the widest of several such stretches. But to count as hyperbolic it has to be larger in size than ε₂ in both, and no such range is 0.05 eV wide. Within that stretch it comes nearest at 3.92 eV, where ε is −3.3 + 20i across c and 2.4 + 17i along c."]}, "run_times": {"this_property": ["r²SCAN single point with independent-particle optics (6 atoms, 676 k-points, 338-point k-mesh for the optics, 101 bands, k·p interpolation between the k-points): 84 s on 4 vCPUs (AMD EPYC)."]}}